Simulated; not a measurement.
{"formula": "MgHgSeS", "space_group": "R3m", "property": "effective masses", "method": {"name": "r²SCAN+rVV10 without spin–orbit coupling or phonons, as the bare bands' conductivity masses, averaged over each edge's carriers at 300 K", "program": "The DFT code and BoltzTraP2 26.3.1", "known_error": "In our tests against HSE06 with spin–orbit coupling, r²SCAN's mean masses were 8% off for the electrons of 12 semiconductors and 13% off for the holes of nine, which were mostly too light."}, "notes": ["A carrier's mass is the harmonic mean over directions.", "The distance to the next band is the least at one k-point, among the states within 0.1 eV of the edge.", "Spin–orbit coupling on its heavy atoms can change the masses markedly.", "Spin–orbit coupling splits a degenerate valence top, and can make the holes' density-of-states mass lighter.", "The remaining notes are on the crystal's structure and ground state.", "Without spin–orbit coupling, a narrow gap in r²SCAN+rVV10 of a compound of Sb, Te, Hg or Tl can be too wide as well as too narrow."], "structure": {"cell": {"a": 4.172, "c": 20.421}, "sites": [["Mg", "3a", 0, 0, 0], ["Hg", "3a", 0, 0, 0.4888], ["Se", "3a", 0, 0, 0.8739], ["S", "3a", 0, 0, 0.3639]], "relaxed_in": "r²SCAN+rVV10", "starting_structure": "a calculated one from the Alexandria database"}, "values": {"electron_mass_mₑ": 0.11, "electron_masses_by_direction_mₑ": {"in the ab plane": 0.098, "along c": 0.16}, "electron_density_of_states_mass_mₑ": 0.11, "effective_density_of_conduction_states_at_300_K_per_cm3": 9e+17, "conduction_bottom_at": "Γ", "distance_to_the_next_conduction_band_eV": 2.43, "hole_mass_mₑ": 0.73, "hole_masses_by_direction_mₑ": {"in the ab plane": 0.51, "along c": 5.9}, "hole_density_of_states_mass_mₑ": 1.8, "effective_density_of_valence_states_at_300_K_per_cm3": 6.3e+19, "valence_top_at": "Γ", "distance_to_the_next_valence_band_eV": 0.0}, "ground_state": {"method": "r²SCAN+rVV10", "program": "dft", "energy_above_hull_meV_per_atom": 99, "magnetic_order": "none"}, "notes_on_the_results": {"notes": ["Two bands meet at the valence top."]}, "run_times": {"this_property": ["r²SCAN+rVV10 single point with band energies, 6 runs (4 atoms, 256 k-points): from 8 s (bands at 94 k-points) to 18 s (bands at 320 k-points) on 4 vCPUs (AMD EPYC), summing to 86 s.", "BoltzTraP2, band interpolation and Boltzmann transport (4 atoms, 3 bands, 540 irreducible k-points): 25 s on 4 vCPUs (AMD EPYC).", "Together these used 7.4 vCPU-minutes."]}}